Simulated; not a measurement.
{"formula": "KLaTe2", "space_group": "R-3m", "property": "point defect", "of": {"defect": "K on La's site"}, "method": {"name": "DD-RSH-CAM supercell at one k-point, with the atoms held where r²SCAN+rVV10 left them after a search in PBEsol, and corrected for its size", "program": "VASP 6.6.1, with our DFT code for the band gap and the permittivities, and pydefect 0.10.1 for the correction"}, "notes": ["Charges from +2 to −2 were calculated, in a supercell of 48 atoms whose images lie 12.7 Å apart. There, at one mean-value k-point, away from Γ, VASP relaxed 14 defect structures with PBEsol, and then, with r²SCAN+rVV10, the best at each charge that the defect held. A relaxation stops, often at its first step in the second functional, once it is predicted to gain under 4 meV more in the first or 8 meV in the second, and that gain is counted. One that runs out of steps may have up to 50 meV left. The size correction (after Kumagai and Oba) uses a static permittivity of 7.5 to 13.7 by axis.", "VASP then ran DD-RSH-CAM on four of the defect's structures and on the perfect cell, with the atoms held. Those are the states that were stable in r²SCAN or might become so, and the hybrid hasn't tested any other charge. The valence-band top is the perfect cell's highest level, moved by r²SCAN's step from its k-point to the true top, and the gap of 2.6 eV is DD-RSH-CAM's by our DFT code. These values leave out spin–orbit coupling, which narrows the ground state's gap by 0.25 eV. DD-RSH-CAM's share of exact exchange falls from 100% at short range to 18% at long range, which is the inverse of the crystal's electronic permittivity, and is half way between at 0.4 Å.", "This K has no valence electron left to give once the defect's charge is −2, so at 0 the further holes are on the host's atoms. Only the nearest neighbours are listed, so longer bonds may be left out.", "The remaining notes are on the crystal's structure and ground state.", "The gap in r²SCAN+rVV10 is typically 20 to 30% too narrow, by our tests.", "With spin–orbit coupling a gap in r²SCAN+rVV10 is usually too narrow, so it needn't be nearer the real one than the gap without."], "caution": "Some of these results are doubtful; see the notes after them.", "structure": {"cell": {"a": 4.686, "c": 24.219}, "sites": [["K", "3a", 0, 0, 0], ["La", "3b", 0, 0, 0.5], ["Te", "6c", 0, 0, 0.2402]], "relaxed_in": "r²SCAN+rVV10", "starting_structure": "a measured one from the Crystallography Open Database"}, "values": {"host_band_gap_eV": 2.55, "stable_charges": [0, -2], "further_charges_may_be_stable": true, "transition_levels": [{"charges": "0/-2", "above_valence_band_eV": 0.66, "below_conduction_band_eV": 1.89}]}, "ground_state": {"method": "r²SCAN+rVV10", "program": "our DFT code", "energy_above_hull_meV_per_atom": 0, "magnetic_order": "none"}, "notes_on_the_results": {"notes": ["As the Fermi level rises through the gap, the defect's charge goes from 0 to −2. (0/−2) lies 0.66 eV above the valence-band top and 1.89 eV below the conduction-band bottom. It takes more than one electron at once, but there the charge −1 lies 0.07 eV higher, so near that a negative U isn't shown. No positive state was found to be stable in the gap.", "Counting from the valence-band top, the study from r²SCAN+rVV10's energies, in HSE06's gap of 2.2 eV, has (0/−1) not settled; (−1/−2) at 0.69 eV. That puts (−1/−2) 1.52 eV below HSE06's conduction-band bottom. That study's energy at a charge of −1 isn't plain r²SCAN's, whose self-interaction tends to spread a carrier. The trapped hole's energy is taken from its orbital, as calculated in the same structure without that carrier.", "At a charge of −2, it has 6 Te at 3.43 Å, where La had 6 Te at 3.24 Å. At a charge of 0, it has 6 Te at 3.23 to 3.47 Å, where La had 6 Te at 3.24 Å, and lies 0.6 Å off the site, and 2 Te atoms have moved 0.8 Å off their sites, and two Te have formed a bond of 2.85 Å.", "With self-interaction taken out, the study in r²SCAN traps a hole 0.69 eV from the valence-band top, at a charge of −1. Methods can differ by half an eV or more on such a carrier, even on one structure.", "Much of the conduction-band bottom lies on La, whose 4f levels r²SCAN+rVV10 misplaces, so the defect's levels are less sure than usual."], "on_the_method": {"known_error": "This sort of defect wasn't checked systematically, but donors' levels deeper than 0.1 eV were 0.4 eV from measured ones on average, and anion vacancies' 0.2 eV."}}, "run_times": {"this_property": ["Our DFT code, r²SCAN DFPT permittivity and Born charges with their ground state (4 atoms, 108 k-points, further k-points of its own for the field's response): 37 s on 4 vCPUs (AMD EPYC).", "Our DFT code, RPA@r²SCAN dielectric matrix at one q-point with its ground state (4 atoms, 4 k-points, 640 empty bands, 150 eV screening cutoff): 5 s on 16 vCPUs (AMD EPYC).", "Our DFT code, DD-RSH-CAM single point (4 atoms, 64 k-points): 19 s on 16 vCPUs (AMD EPYC).", "Our DFT code, DD-RSH-CAM's screened stand-in single point with band energies (4 atoms, 64 k-points, bands at 1 k-point): 28 s on 16 vCPUs (AMD EPYC).", "Our DFT code, r²SCAN single point, 2 runs (4 atoms): 5 s (64 k-points) and 7 s (256 k-points) on 4 vCPUs (AMD EPYC).", "Our DFT code, r²SCAN single point with band energies, 2 runs (4 atoms, 64 k-points): 5 s (bands at 13 k-points) and 7 s (bands at 48 k-points) on 4 vCPUs (AMD EPYC).", "Our DFT code, HSE06 single point with band energies (4 atoms, 64 k-points, bands at 1 k-point): 24 s on 16 vCPUs (AMD EPYC).", "Our DFT code, r²SCAN single point with band energies (4 atoms, 108 k-points, bands at 4 k-points): 6 s on 4 vCPUs (AMD EPYC).", "Our DFT code, r²SCAN DFPT Γ-point phonons, permittivity and Born charges with their ground state (4 atoms, 108 k-points, further k-points of its own for the field's response): 29 s on 4 vCPUs (AMD EPYC).", "pydefect, finite-size charge corrections, 22 runs: 2 to 5 s each on 4 vCPUs, summing to 58 s.", "Its runs, timed or not, include those on the perfect crystal, and the semilocal search for the defect's structures."]}}